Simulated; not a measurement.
{"formula": "Nb10Si6B", "space_group": "P-31m", "property": "electric field gradients and quadrupole couplings", "method": {"name": "r²SCAN", "program": "dft", "known_error": "In our tests on 74 crystals, 83 quadrupole couplings of various elements lay typically 10% from the measured ones, and within 25% four times in five, though small ones can be far off."}, "notes": ["The gradients are for atoms at rest. Vzz is the tensor's principal value of largest size. A coupling is the size of eQVzz/h, for the isotope's tabulated quadrupole moment Q (Stone, IAEA, INDC(NDS)-0833, 2021). A site's number counts its element's sites in the structure's order."], "caution": "Some of these results are doubtful; see the notes after them.", "structure": {"cell": {"a": 7.585, "c": 5.269}, "sites": [["Nb", "2c", "1/3", "2/3", 0], ["Nb", "2d", "1/3", "2/3", 0.5], ["Nb", "6k", 0.2459, 0, 0.2497], ["Si", "6k", 0.3971, 0, 0.7448], ["B", "1a", 0, 0, 0]], "relaxed_in": "r²SCAN", "starting_structure": "a guess, made by putting other elements into another crystal's structure, and relaxing or resizing it with learned potentials"}, "values": {"sites": {"Nb1": {"Vzz_1e21_V_per_m2": -5.8, "asymmetry": 0.0, "isotope": "93Nb", "quadrupole_coupling_size_MHz": 44.9, "highest_NQR_line_MHz": 7.48}, "Nb2": {"Vzz_1e21_V_per_m2": -4.63, "asymmetry": 0.0, "isotope": "93Nb", "quadrupole_coupling_size_MHz": 35.8, "highest_NQR_line_MHz": 5.97}, "Nb3": {"Vzz_1e21_V_per_m2": -5.27, "asymmetry": 0.96, "isotope": "93Nb", "quadrupole_coupling_size_MHz": 40.7, "highest_NQR_line_MHz": 6.26}, "Si": {"Vzz_1e21_V_per_m2": 3.74, "asymmetry": 0.76}, "B": {"Vzz_1e21_V_per_m2": -0.35, "asymmetry": 0.0, "Vzz_axis": "along c", "isotope": "11B", "quadrupole_coupling_size_MHz": 0.342, "highest_NQR_line_MHz": 0.171}}}, "ground_state": {"method": "r²SCAN", "program": "dft", "energy_above_hull_meV_per_atom": 0, "magnetic_order": "none"}, "notes_on_the_results": {"notes": ["By Löwdin's projections, B's p orbital along the axis of Vzz holds 0.93 electrons, and the two across it 0.84 each on average. These counts move charge from anions to cations, so they compare only between sites with like neighbours, and to about 0.03 electron. In our tests an imbalance of under 0.2 electron followed the gradient poorly.", "At Nb1, Nb2, Nb3 and Si, a coarser mesh of k-points may change the gradient by up to a quarter, or by 0.04 × 10²¹ V/m² where it is small.", "Where the asymmetry is near 1, Vzz's sign and axis say little."]}, "run_times": {"this_property": ["r²SCAN single point with electric field gradients, 2 runs (17 atoms): 8 s (490 k-points) and 11 s (768 k-points) on 16 vCPUs (AMD EPYC).", "r²SCAN single point (17 atoms, 490 k-points): 12 s on 16 vCPUs (AMD EPYC).", "Together these used 8.3 vCPU-minutes."]}}